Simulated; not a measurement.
{"formula": "FeNi3Pt4", "space_group": "I4/mmm", "property": "electric field gradients and quadrupole couplings", "method": {"name": "r²SCAN", "program": "our DFT code", "known_error": "These runs use our DFT code's usual PAW data, as the ground state did."}, "notes": ["The gradients are for atoms at rest. Vzz is the tensor's principal value of largest size. A coupling is the size of eQVzz/h, for the isotope's tabulated quadrupole moment Q (Stone, IAEA, INDC(NDS)-0833, 2021). A site's number counts its element's sites in the structure's order.", "Spin–orbit coupling is left out, which can move the gradients at and beside Pt. In our tests it moved some heavy elements' by next to nothing, and Bi's in Bi₂Se₃ by over half.", "We haven't compared a gradient at Pt with measurement, so the known error doesn't cover it.", "The gradients are those of the magnetic state, whose order, uneven filling of the orbitals or slight distortion can give a site a gradient or an asymmetry that the structure's symmetry forbids. Where it makes a site's atoms differ, the largest is given. An NQR line leaves out the hyperfine field of that order, which would split it.", "The remaining notes are on the crystal's structure and ground state.", "r²SCAN can give a metal moments that are too large, or that the real one lacks, and can choose the wrong order."], "caution": "Some of these results are doubtful; see the notes after them.", "structure": {"cell": {"a": 3.839, "c": 14.447}, "sites": [["Fe", "2a", 0, 0, 0], ["Ni", "2b", 0, 0, 0.5], ["Ni", "4e", 0, 0, 0.2515], ["Pt", "8g", 0, 0.5, 0.1248]], "relaxed_in": "r²SCAN", "starting_structure": "a calculated one from the Alexandria database"}, "values": {"sites": {"Fe": {"Vzz_1e21_V_per_m2": -2.12, "asymmetry": 0.0}, "Ni1": {"Vzz_1e21_V_per_m2": 1.96, "asymmetry": 0.0, "isotope": "61Ni", "quadrupole_coupling_size_MHz": 7.69, "highest_NQR_line_MHz": 3.84}, "Ni2": {"Vzz_1e21_V_per_m2": -0.27, "asymmetry": 0.0, "isotope": "61Ni", "quadrupole_coupling_size_MHz": 1.05, "highest_NQR_line_MHz": 0.524}, "Pt": {"Vzz_1e21_V_per_m2": 8.06, "asymmetry": 0.14, "Vzz_axis": "along c"}}}, "ground_state": {"method": "r²SCAN", "program": "our DFT code", "energy_above_hull_meV_per_atom": 0, "magnetic_order": "ferromagnetic"}, "notes_on_the_results": {"notes": ["By Löwdin's projections in our DFT code, Pt's d orbitals hold 9.04 electrons, and dxy + dx²−y² − (dxz + dyz)/2 − dz² is −0.08, with z along the axis of Vzz. These counts move charge from anions to cations, so they compare only between sites with like neighbours, and to about 0.03 electron. A positive imbalance makes Vzz more positive, but uneven p orbitals, which aren't counted, often outweigh it.", "The gradient at Pt is what is left of large parts that cancel.", "The gradient at Ni1 and Ni2 is less sure than the known error says. In our repeats of gradients over 0.3 × 10²¹ V/m² that passed our other checks, our DFT code's and VASP's sizes differed by over a quarter at 17 of 48 sites of Ni, against 4% of the sites of most other elements.", "At Fe, Ni1 and Ni2, a coarser mesh of k-points may change the gradient by up to a quarter, or by 0.04 × 10²¹ V/m² where it is small."]}, "run_times": {"this_property": ["Our DFT code, r²SCAN single point with electric field gradients, 3 runs (8 atoms, 3,888 k-points, spin-polarised): 48 s to 2.2 min each on 16 vCPUs (Intel Xeon), summing to 4.6 min.", "Our DFT code, r²SCAN search for the lowest filling of the orbitals with electric field gradients (8 atoms, 3,888 k-points, spin-polarised): 1.9 min on 16 vCPUs (Intel Xeon).", "Our DFT code, r²SCAN single point with electric field gradients on a coarser k-mesh as a check, 3 runs (8 atoms, 1,728 k-points, spin-polarised): 95 s to 1.9 min each on 4 vCPUs (Intel Xeon), summing to 5.3 min.", "Our DFT code, r²SCAN search for the lowest filling of the orbitals with electric field gradients on a coarser k-mesh as a check (8 atoms, 1,728 k-points, spin-polarised): 7.6 min on 4 vCPUs (Intel Xeon).", "Our DFT code, r²SCAN single point (8 atoms, 800 k-points, spin-polarised): 78 s on 4 vCPUs (AMD EPYC).", "Together these used 2.7 vCPU-hours."]}}